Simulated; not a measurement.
{"formula": "CdVO3Cl", "space_group": "Pnma", "property": "electronic permittivity and Born charges", "method": {"name": "HSE06 perturbation theory, with the ions held, on the structure from r²SCAN", "program": "dft", "known_error": "In our tests of HSE06 on 19 crystals without moments, the electronic permittivity was typically 2% from the measured one, and at worst 35% too low."}, "notes": ["The indices and the reflectance, at normal incidence, hold well below the gap and above the vibrations, and the polarisability is by Clausius and Mossotti's relation. A single permittivity is a mean over directions, and the single index and the reflectance follow from the mean electronic permittivity. The principal indices are listed lowest first, and the birefringence is their spread.", "Tensors have x along a and y in the plane of a and b, and a Born tensor is that of the atom at its site's listed position, with a row for each direction of the field. An element's sites are numbered in the structure's order.", "The structure's stability wasn't tested in HSE06.", "The remaining notes are on the crystal's structure and ground state.", "In our tests on thirteen oxides of pentavalent V, the gap in r²SCAN was from 13% narrower than the measured one to 30% wider, and more often wider."], "caution": "Some of these results are doubtful; see the notes after them.", "values": {"electronic_permittivity": 3.75, "refractive_index": 1.94, "principal_refractive_indices": [1.905, 1.912, 1.988], "birefringence": 0.083, "reflectance_below_the_gap": 0.102, "electronic_polarisability_Å3_per_formula_unit": 11.3, "electronic_permittivity_tensor": [[3.63, 0, 0], [0, 3.95, 0], [0, 0, 3.66]], "born_charges_e": [{"site": "Cd", "mean": 2.77, "tensor": [[2.92, 0, 0.32], [0, 2.55, 0], [-0.13, 0, 2.85]]}, {"site": "V", "mean": 4.46, "tensor": [[3.75, 0, 0.47], [0, 5.83, 0], [0.15, 0, 3.81]]}, {"site": "O1", "mean": -2.44, "tensor": [[-0.48, 0, 0.35], [0, -4.75, 0], [0.17, 0, -2.1]]}, {"site": "O2", "mean": -1.56, "tensor": [[-2.12, 0, -1.25], [0, -0.83, 0], [-1.44, 0, -1.73]]}, {"site": "O3", "mean": -1.97, "tensor": [[-2.83, 0, -1.17], [0, -1.54, 0], [-1.35, 0, -1.53]]}, {"site": "Cl", "mean": -1.27, "tensor": [[-1.23, 0, -0.63], [0, -1.26, 0], [-0.51, 0, -1.3]]}]}, "structure": {"cell": {"a": 15.822, "b": 3.643, "c": 6.864}, "sites": [["Cd", "4c", 0.1676, 0.25, 0.0769], ["V", "4c", 0.4962, 0.25, 0.8181], ["O", "4c", 0.0088, 0.25, 0.3953], ["O", "4c", 0.0786, 0.25, 0.822], ["O", "4c", 0.4074, 0.25, 0.6819], ["Cl", "4c", 0.2307, 0.25, 0.4401]], "relaxed_in": "r²SCAN", "starting_structure": "a calculated one from the Materials Project"}, "ground_state": {"method": "r²SCAN", "program": "dft", "energy_above_hull_meV_per_atom": 4, "magnetic_order": "none"}, "notes_on_the_results": {"notes": ["Those differ slightly, which adds to the error of any difference between the runs, and can by itself fail a check.", "The field's k-mesh was a little too coarse. So HSE06's response is corrected by two thirds of the change that r²SCAN shows from that mesh to a converged one, since HSE06's electronic permittivity changed by about that share in our tests. Uncorrected, the mean electronic permittivity is 3.72."]}, "run_times": {"this_property": ["HSE06 single point (24 atoms, 8 k-points): 18 s on 16 vCPUs (AMD EPYC).", "HSE06 DFPT permittivity and Born charges with their ground state (24 atoms, 8 k-points): 13 min on 16 vCPUs (AMD EPYC).", "r²SCAN DFPT permittivity and Born charges with their ground state (24 atoms, 8 k-points): 1.7 min on 16 vCPUs (AMD EPYC).", "r²SCAN DFPT permittivity and Born charges with their ground state (24 atoms, 30 k-points, further k-points of its own for the field's response): 19 s on 16 vCPUs (AMD EPYC).", "Together these used 4.1 vCPU-hours."]}}